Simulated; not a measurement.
{"material": "amorphous Bi₆₈Si₃₂ oxide", "family": "optical oxide films and glasses", "design": {"base": "Bi", "second": "Si", "second_percent": 32, "third": null, "third_percent": 0, "fourth": null, "fourth_percent": 0}, "nominal_atomic_percent": {"Bi": 25.56, "O": 62.41, "Si": 12.03}, "method": "One cell of this glass, which learned potentials quenched from the melt and DFT then relaxed. One cell's values scatter about the glass's. Springs kept the hot anions from pairing. So fast a quench leaves more disorder than a real glass has, and the composition may really crystallise or unmix. VASP then calculated the cells in r²SCAN+rVV10 at one k-point, without spin. A cell counts as relaxed if no force is over 0.15 eV/Å. A learned potential proposes how the ions follow a strain or a field, and directions in which it slides are pinned. That can leave one cell's modulus a fifth too high. The moduli are Voigt's averages, an upper bound. Neighbours are counted within 1.32 times the cation's usual distance to its three nearest anions, and their means are over the cations. The mean bond length averages each kind of bond's median. The formation energy is from the elements' crystals and molecules, whose runs had their own cutoff and k-meshes, with no correction. The electrons' responses are plain r²SCAN's. The spectrum is of independent electrons on a finer mesh, with the empty bands raised by HSE06's shift. Tauc's line is fitted where α is 30,000 to 200,000 per cm, and no gap is given where it ends well below the cells' lowest transitions. The index is at 633 nm, from ε∞ in a finite field, with that spectrum's dispersion.", "check_against_measurements": {"summary": "Against measurements on dense films and bulk glasses of oxides and oxynitrides, this method's mean error, and its root-mean-square error in a change, were: density 1% low and 5% (45 cases); Young's modulus 18% low and 21% (29 cases); index 1% high and 3% (34 cases); dielectric constant κ 3% low and 37% (76 cases); Tauc gap 13% low and 23% (31 cases, and 1 with no value). Over amorphous materials of all sorts, they were 1% high and 2% for 50 bond lengths, and 1% high and 13% for 53 coordination numbers. No formation energy or thermal conductivity was compared.", "properties": {"density": {"bar": "met", "least_change_taken_as_resolved": "12%"}, "Young's modulus": {"bar": "missed, with an error in a change of 21% (23% among films), against a bar of 11% and 64% for predicting no change", "least_change_taken_as_resolved": "26%"}, "refractive index": {"bar": "missed, with an error in a change of 4.1% among films, against a bar of 3.5% and 19% for predicting no change", "least_change_taken_as_resolved": "7%"}, "dielectric constant κ": {"bar": "missed, with an error in a change of 37% (45% among films), against a bar of 15% and 90% for predicting no change", "least_change_taken_as_resolved": "57%"}, "Tauc gap": {"bar": "missed, with an error in a change of 23%, against a bar of 9% and 39% for predicting no change", "least_change_taken_as_resolved": "26%"}, "mean bond length": {"bar": "missed, with an error in a change of 2.7% among films, against a bar of 2% and 22% for predicting no change", "least_change_taken_as_resolved": "4%"}, "mean coordination number": {"bar": "missed, with an error in a change of 13% (15% among films), against a bar of 10% and 69% for predicting no change", "least_change_taken_as_resolved": "17%"}}}, "atoms_in_the_cell": {"Bi": 26, "O": 63, "Si": 12}, "density_g_per_cm3": 7.091, "youngs_modulus_gpa": 50.028, "mean_coordination": 4.974, "mean_bond_length_angstrom": 2.152, "formation_energy_ev_per_atom": -1.929, "bulk_modulus_gpa": 35.501, "shear_modulus_gpa": 19.772, "failures": [], "structure_from_the_learned_potential": {"cubic_cell_side_angstrom": 11.793, "positions_angstrom": {"Bi": [[4.964, 9.002, 6.023], [1.325, 10.005, 2.811], [7.248, 6.003, 7.85], [3.539, 0.257, 8.448], [6.733, 6.469, 0.44], [0.826, 5.86, 7.727], [0.9, 3.781, 10.402], [9.564, 2.549, 9.09], [7.982, 10.36, 7.483], [9.625, 5.767, 10.339], [3.26, 6.717, 11.673], [6.166, 1.643, 10.067], [4.34, 4.569, 8.833], [4.061, 5.413, 5.526], [0.422, 11.775, 11.267], [10.194, 4.121, 5.567], [1.924, 1.94, 5.238], [9.496, 6.603, 3.36], [9.629, 10.067, 1.507], [0.058, 7.475, 0.554], [0.01, 3.539, 2.064], [5.827, 0.685, 2.174], [4.398, 4.188, 2.267], [5.981, 8.988, 9.986], [10.673, 0.454, 4.822], [0.291, 9.542, 7.255]], "O": [[4.919, 5.442, 11.77], [1.402, 1.753, 7.325], [9.193, 8.912, 6.444], [1.756, 11.769, 1.549], [5.299, 10.622, 1.267], [11.526, 2.474, 4.767], [11.742, 5.859, 9.671], [0.796, 7.562, 2.755], [6.14, 7.386, 5.13], [11.604, 1.299, 9.438], [5.709, 6.001, 2.801], [5.57, 11.626, 9.242], [4.366, 2.492, 9.216], [10.819, 10.79, 3.119], [6.393, 1.728, 5.724], [6.248, 10.924, 5.925], [8.271, 9.69, 9.599], [10.897, 0.252, 7.055], [7.686, 4.542, 0.431], [1.868, 2.517, 2.42], [0.071, 9.591, 1.069], [10.757, 9.649, 8.811], [8.658, 4.709, 2.999], [4.838, 0.358, 4.008], [8.573, 0.108, 1.323], [11.182, 4.24, 7.378], [3.836, 3.772, 4.255], [6.512, 3.151, 2.39], [5.247, 8.645, 3.048], [2.691, 5.237, 9.977], [5.025, 8.162, 0.437], [2.822, 5.908, 2.219], [11.234, 7.311, 6.774], [8.636, 1.548, 10.834], [10.462, 3.709, 10.625], [0.957, 0.058, 4.84], [4.018, 0.624, 6.412], [3.932, 7.397, 7.295], [6.411, 8.901, 7.702], [6.734, 6.993, 10.062], [6.387, 4.11, 6.861], [3.681, 9.868, 7.917], [10.113, 8.183, 10.995], [0.509, 5.064, 3.457], [8.844, 6.211, 6.143], [10.09, 6.718, 1.372], [7.244, 1.952, 8.257], [8.373, 4.565, 8.986], [2.288, 6.482, 4.799], [10.122, 10.738, 11.162], [7.723, 7.689, 2.956], [9.144, 7.137, 8.478], [1.225, 11.175, 8.373], [9.002, 2.609, 1.538], [3.0, 9.175, 1.645], [4.053, 1.551, 1.353], [0.821, 4.699, 0.486], [8.726, 2.783, 6.312], [1.592, 8.223, 8.378], [10.92, 1.231, 0.568], [3.082, 4.386, 7.148], [3.86, 8.068, 9.848], [1.831, 1.819, 11.615]], "Si": [[7.907, 3.783, 1.855], [4.604, 9.218, 1.632], [0.344, 0.725, 8.001], [6.206, 7.382, 3.508], [7.155, 2.702, 6.775], [5.397, 0.471, 5.526], [1.651, 6.258, 3.309], [3.214, 8.367, 8.389], [2.426, 1.445, 1.306], [9.619, 7.414, 6.949], [9.824, 9.5, 10.114], [9.284, 1.351, 0.533]]}}, "structure_relaxed_by_dft": {"cubic_cell_side_angstrom": 11.665, "positions_angstrom": {"Bi": [[4.897, 8.91, 5.954], [1.299, 9.868, 2.801], [7.113, 6.045, 7.759], [3.462, 0.289, 8.42], [6.695, 6.35, 0.438], [0.87, 5.81, 7.688], [0.874, 3.743, 10.305], [9.441, 2.557, 8.946], [7.95, 10.27, 7.363], [9.47, 5.726, 10.236], [3.235, 6.672, 11.605], [6.119, 1.594, 10.066], [4.325, 4.53, 8.819], [4.05, 5.353, 5.513], [0.465, 11.605, 11.14], [10.104, 4.111, 5.539], [1.986, 1.872, 5.124], [9.51, 6.56, 3.308], [9.543, 9.843, 1.449], [0.114, 7.34, 0.465], [11.639, 3.466, 2.076], [5.833, 0.681, 2.175], [4.333, 4.116, 2.262], [5.91, 8.966, 9.902], [10.538, 0.469, 4.711], [0.293, 9.455, 7.054]], "O": [[4.867, 5.318, 11.632], [1.428, 1.731, 7.24], [9.082, 8.825, 6.213], [1.818, 11.636, 1.516], [5.198, 10.542, 1.174], [11.475, 2.452, 4.621], [11.59, 5.86, 9.629], [0.727, 7.499, 2.752], [6.124, 7.301, 5.086], [11.464, 1.324, 9.332], [5.698, 5.966, 2.723], [5.507, 11.45, 9.191], [4.297, 2.442, 9.202], [10.693, 10.508, 3.137], [6.329, 1.711, 5.62], [6.191, 10.79, 5.817], [8.136, 9.613, 9.518], [10.752, 0.299, 6.932], [7.611, 4.391, 0.462], [1.902, 2.513, 2.401], [0.102, 9.509, 0.99], [10.49, 9.602, 8.529], [8.626, 4.641, 3.021], [4.712, 0.356, 3.952], [8.456, 0.018, 1.311], [11.043, 4.159, 7.41], [3.771, 3.68, 4.27], [6.448, 3.077, 2.467], [5.242, 8.618, 3.039], [2.614, 5.266, 9.857], [5.054, 8.041, 0.455], [2.773, 5.84, 2.279], [11.144, 7.24, 6.62], [8.523, 1.523, 10.746], [10.311, 3.682, 10.558], [0.947, 11.645, 4.77], [3.971, 0.628, 6.374], [3.921, 7.277, 7.304], [6.35, 8.815, 7.622], [6.623, 6.897, 9.896], [6.172, 4.075, 6.802], [3.595, 9.777, 7.779], [10.074, 8.106, 10.789], [0.407, 5.041, 3.479], [8.787, 6.124, 5.954], [9.989, 6.576, 1.259], [7.106, 1.925, 8.187], [8.219, 4.532, 8.855], [2.212, 6.428, 4.839], [10.044, 10.649, 10.978], [7.705, 7.646, 2.883], [9.024, 7.104, 8.297], [1.158, 11.037, 8.303], [8.92, 2.491, 1.63], [2.974, 8.971, 1.603], [4.087, 1.599, 1.295], [0.823, 4.689, 0.525], [8.588, 2.816, 6.282], [1.529, 8.129, 8.271], [10.83, 1.173, 0.622], [3.046, 4.352, 7.126], [3.737, 8.101, 9.823], [1.843, 1.839, 11.466]], "Si": [[7.849, 3.697, 1.913], [4.573, 9.123, 1.607], [0.327, 0.741, 7.9], [6.202, 7.333, 3.464], [7.01, 2.703, 6.716], [5.319, 0.467, 5.455], [1.585, 6.206, 3.346], [3.153, 8.294, 8.325], [2.456, 1.451, 1.271], [9.525, 7.347, 6.765], [9.717, 9.425, 9.932], [9.191, 1.278, 0.555]]}}, "run_times": ["melt and quench on the learned potential PET-MAD-S 1.6 (with VASP's single points, to correct its pressure), 6 runs (96 to 101 atoms): 6,877 to 7,739 s each on 4 vCPUs (AMD EPYC).", "r²SCAN+rVV10 relaxation in VASP, 6 runs (96 to 101 atoms): 520 to 1,922 s each on 16 vCPUs (AMD EPYC, Intel Xeon).", "r²SCAN response to a field in VASP, 3 runs (96 to 101 atoms): 2,702 to 3,757 s each on 16 vCPUs (AMD EPYC, Intel Xeon).", "a step, with no result, 3 runs: 2,482 to 4,158 s each on 16 vCPUs (AMD EPYC).", "r²SCAN+rVV10 elastic constants in VASP, 5 runs (96 to 101 atoms): 689 to 1,925 s each on 16 vCPUs (AMD EPYC, Intel Xeon).", "HSE06 levels in VASP, 4 runs (96 to 101 atoms): 175 to 330 s each on 16 vCPUs (AMD EPYC).", "r²SCAN optical spectrum in VASP, 4 runs (96 to 101 atoms): 396 to 922 s each on 16 vCPUs (AMD EPYC, Intel Xeon).", "r²SCAN response to a field in VASP, with no result: 6,081 s on 16 vCPUs (AMD EPYC).", "r²SCAN+rVV10 elastic constants in VASP, with no result: 1,148 s on 16 vCPUs (AMD EPYC)."]}